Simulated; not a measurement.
{"material": "amorphous SiO₂/largely crystalline HfO₂ with an oxide layer of 75% Mo and 25% Ba", "family": "dipole layers between amorphous silica and largely crystalline hafnia", "design": {"dopant": "Mo", "codopant": "Ba", "share": 25}, "added_cations_1e14_per_cm2": {"Ba": 1.81, "Mo": 5.44}, "method": "Learned potentials made this structure. NEP89 quenched the two films, and PET-MAD relaxed them, and then, with every mass set to 25 u, melted the middle of the stack at 5000 K, held it at 3200 K for 4.5 ps, cooled it to 1400 K in 9 ps and then to 100 K, and relaxed it. r²SCAN at 500 eV (PAW, Γ point, dipole correction) then relaxed it for up to 12 steps, towards 0.12 eV/Å. Atoms tagged 0 stayed where the potentials put them, and those tagged 2 moved as one body. The undoped stacks' and crystalline oxides' values were calculated beforehand in the DFT code, with the same PAW files. A threshold shift is the vacuum step of a blank, which is the same stack with a layer of HfO₂, less this stack's.", "check_against_measurements": "This method missed its check: for six elements, differences between mean shifts were 0.32 V off, where 0.25 was allowed and predicting no change gives 0.44. That supports a large change's direction, and not its size. The other quantities are unchecked. No measured shift was compared for Ba. No measured shift was compared for Mo.", "limits": "There is no silicon channel, gate metal or fixed charge, and the layer was put at the interface by hand. The potentials have no explicit long-range electrostatics. PET-MAD's energies favour large dipoles more than r²SCAN's do, so it probably exaggerates differences between layers. The slab's free faces can set its gap. The melt's height is fixed by an assumed volume for each oxide, which the added thickness mostly repeats.", "note": "This is one small glass. Its step scatters from glass to glass by 0.6 to 1.2 V, depending on the layer, so only the mean of many is a prediction. A state's shares are as the DFT code divides it among the atoms, and another division would give other shares.", "zero_of_the_shifts": "The blank only adds HfO₂ to HfO₂, which should shift nothing, yet its vacuum step lies 0.26 ± 0.05 V from that of the stack with no layer, for an unknown cause. So the zero of these shifts is unsure by about that much, and those from the blank were mostly more negative than the measured ones.", "threshold_shift_of_all_cells_V": {"mean": -0.727, "standard_error": 0.089, "cells": 125, "mean_from_the_stack_with_no_layer": -0.458}, "r2SCAN": {"vacuum_step_hafnia_less_silica_eV": -0.527, "slab_gap_eV": 2.404, "highest_filled_state_shares": {"Si": 0.0, "O": 0.94, "Hf": 0.06, "Mo": 0.0, "Ba": 0.0}, "lowest_empty_state_shares": {"Si": 0.01, "O": 0.44, "Hf": 0.0, "Mo": 0.54, "Ba": 0.01}, "threshold_shift_V": -0.953, "largest_force_left_eV_per_angstrom": 0.109, "dopants": {"Ba": {"effective_coordination_number": 5.17, "oxygen_bond_angstrom": 2.652, "share_of_its_oxygens_on_Si": 0.58, "share_of_its_oxygens_on_Hf": 0.0}, "Mo": {"effective_coordination_number": 4.05, "oxygen_bond_angstrom": 1.787, "share_of_its_oxygens_on_Si": 0.16, "share_of_its_oxygens_on_Hf": 0.44}}, "Si_O_Si_bridges": 45, "oxygens_on_one_Si": 6, "O_O_bonds": 0}, "structure_from_the_learned_potentials": {"cell_angstrom": [10.5, 10.5, 31.0], "elements": "Si O Si O O O O O O Si O O Si O O O Si O O O Si O O O Si O O O O O Si O Si Si Si Si Si Si O O O O O Si Si O O O Si O O Si O Si Si O O Si O Si O O O O Si O O O O O Si O O Hf O O O O O O O O Hf Hf O Hf O O Hf O O O O O O O O O Hf Hf Hf Hf Hf Hf Hf O Hf O O O O O Hf Hf Hf Hf O O O Hf O O O Hf O O O Hf O O O O O Hf Hf O O O O Hf O Hf O O O O O O O O Mo Mo Mo O O O O O O Mo O Ba O O O O Mo Ba O O Mo O", "tags": "0010100110000100011111110000010100001110001101101101011001100100011011102112212211121121212121122212121112211112112122112222112222121221121212211111111111111111111111111111", "positions_angstrom": [[4.132, 8.754, 6.162], [2.688, 8.373, 5.46], [10.335, 9.022, 11.962], [7.721, 10.191, 6.523], [9.612, 8.325, 13.238], [3.812, 10.216, 6.77], [1.936, 1.716, 6.28], [4.325, 2.898, 10.473], [6.57, 10.418, 11.424], [5.612, 3.394, 6.874], [0.353, 2.418, 8.37], [10.269, 0.332, 6.876], [8.254, 7.881, 8.697], [9.515, 2.512, 10.576], [8.756, 3.938, 8.132], [3.432, 5.638, 8.58], [9.342, 2.672, 8.963], [1.962, 3.544, 13.241], [9.091, 5.455, 10.643], [6.763, 2.476, 10.801], [6.025, 9.115, 12.274], [6.413, 4.99, 10.585], [7.574, 3.345, 19.961], [1.225, 5.844, 9.804], [0.407, 1.832, 6.832], [3.043, 1.366, 8.549], [9.001, 9.326, 8.68], [4.945, 4.82, 6.45], [0.233, 7.231, 5.781], [10.415, 7.847, 10.86], [9.237, 6.753, 6.22], [2.986, 7.763, 10.386], [8.638, 3.799, 6.505], [2.546, 6.866, 9.205], [3.883, 5.871, 7.025], [1.753, 7.31, 6.307], [0.014, 6.233, 10.796], [6.732, 1.417, 12.016], [2.653, 0.865, 11.074], [9.83, 2.774, 6.004], [2.514, 5.866, 6.13], [5.71, 3.415, 8.478], [8.251, 1.637, 12.671], [1.851, 0.643, 12.465], [7.04, 8.724, 6.304], [2.495, 3.178, 19.898], [9.562, 10.296, 11.308], [8.46, 1.379, 8.485], [5.781, 3.536, 10.077], [1.295, 9.585, 12.468], [4.424, 7.41, 7.05], [8.144, 7.7, 13.575], [5.634, 8.903, 5.5], [7.566, 6.083, 11.0], [9.572, 1.365, 11.735], [9.16, 6.843, 7.843], [8.917, 5.226, 5.792], [3.014, 2.044, 10.018], [5.636, 7.721, 11.698], [3.354, 1.25, 6.981], [6.888, 8.104, 7.825], [7.714, 7.432, 10.13], [7.098, 3.296, 6.208], [4.581, 2.198, 6.469], [8.854, 0.055, 7.635], [0.465, 1.536, 12.565], [5.553, 1.688, 13.107], [1.863, 7.658, 7.927], [7.816, 6.395, 12.613], [4.696, 9.73, 13.055], [4.509, 0.647, 13.84], [8.114, 7.74, 5.557], [9.134, 1.535, 25.486], [6.768, 1.463, 19.384], [10.374, 4.784, 21.348], [6.325, 1.532, 25.536], [9.135, 5.037, 25.483], [5.569, 6.995, 19.117], [1.395, 3.284, 23.724], [3.89, 8.533, 25.487], [2.762, 8.701, 21.855], [4.842, 6.044, 16.329], [1.863, 8.399, 20.088], [10.429, 10.282, 25.113], [7.905, 5.073, 21.876], [3.939, 3.273, 21.405], [3.885, 1.54, 25.482], [5.235, 4.652, 21.012], [7.762, 1.534, 24.013], [5.672, 8.954, 21.357], [3.926, 6.783, 23.527], [5.189, 1.611, 20.768], [9.141, 8.536, 25.486], [2.892, 6.551, 19.677], [6.815, 4.053, 15.432], [3.882, 5.037, 25.487], [6.324, 5.033, 25.537], [3.92, 3.291, 23.527], [6.597, 5.182, 19.777], [5.179, 6.784, 25.113], [6.813, 8.578, 19.84], [2.514, 5.035, 24.011], [8.989, 3.292, 21.43], [9.258, 6.621, 21.444], [3.957, 7.037, 17.921], [6.645, 3.284, 23.723], [10.432, 6.784, 25.108], [7.991, 10.359, 19.824], [2.959, 10.206, 19.827], [7.996, 1.514, 21.917], [10.372, 1.836, 20.96], [9.171, 3.283, 23.529], [1.559, 5.066, 20.21], [1.631, 1.247, 20.101], [7.762, 5.034, 24.012], [4.198, 10.234, 21.437], [9.174, 10.282, 23.529], [1.075, 5.035, 25.534], [5.642, 10.11, 18.952], [9.26, 10.446, 21.391], [1.075, 1.533, 25.54], [6.331, 8.536, 25.538], [6.648, 10.283, 23.721], [5.174, 3.284, 25.111], [2.574, 4.802, 21.883], [2.03, 8.143, 17.942], [6.65, 6.785, 23.726], [5.182, 10.282, 25.111], [1.398, 10.284, 23.724], [3.925, 10.281, 23.53], [8.438, 8.568, 21.748], [9.175, 6.786, 23.526], [8.606, 1.987, 18.137], [2.517, 8.535, 24.013], [2.511, 1.535, 24.013], [2.759, 1.439, 21.88], [7.928, 6.799, 19.968], [1.401, 6.786, 23.719], [7.136, 8.93, 13.475], [10.425, 3.283, 25.113], [7.969, 5.629, 17.633], [7.767, 8.534, 24.014], [1.082, 8.533, 25.536], [0.44, 7.005, 20.414], [2.902, 0.926, 13.662], [7.472, 8.327, 17.588], [10.052, 7.826, 17.579], [5.985, 1.585, 17.557], [0.468, 9.903, 20.469], [0.11, 4.126, 18.739], [1.166, 6.955, 16.643], [5.394, 4.301, 16.436], [1.998, 4.378, 11.776], [4.135, 3.321, 15.868], [0.848, 1.421, 18.209], [8.114, 7.07, 15.066], [10.258, 5.966, 16.025], [5.591, 4.225, 18.258], [1.858, 3.169, 10.376], [4.793, 0.14, 17.228], [4.474, 8.819, 17.106], [9.103, 4.278, 14.252], [10.243, 2.962, 16.049], [1.831, 7.621, 15.204], [3.325, 0.85, 17.566], [0.605, 5.628, 12.238], [10.169, 2.68, 17.763], [3.291, 7.548, 12.811], [4.941, 0.426, 15.358], [2.309, 5.714, 17.211], [8.511, 7.105, 16.924], [3.507, 5.164, 11.792]]}, "structure_after_r2SCAN": {"cell_angstrom": [10.5, 10.5, 31.0], "elements": "Si O Si O O O O O O Si O O Si O O O Si O O O Si O O O Si O O O O O Si O Si Si Si Si Si Si O O O O O Si Si O O O Si O O Si O Si Si O O Si O Si O O O O Si O O O O O Si O O Hf O O O O O O O O Hf Hf O Hf O O Hf O O O O O O O O O Hf Hf Hf Hf Hf Hf Hf O Hf O O O O O Hf Hf Hf Hf O O O Hf O O O Hf O O O Hf O O O O O Hf Hf O O O O Hf O Hf O O O O O O O O Mo Mo Mo O O O O O O Mo O Ba O O O O Mo Ba O O Mo O", "tags": "0010100110000100011111110000010100001110001101101101011001100100011011102112212211121121212121122212121112211112112122112222112222121221121212211111111111111111111111111111", "positions_angstrom": [[4.132, 8.754, 6.162], [2.688, 8.373, 5.46], [10.375, 9.027, 11.947], [7.721, 10.191, 6.523], [9.625, 8.352, 13.21], [3.812, 10.216, 6.77], [1.936, 1.716, 6.28], [4.356, 2.882, 10.491], [6.674, 10.329, 11.431], [5.612, 3.394, 6.874], [0.353, 2.418, 8.37], [10.269, 0.332, 6.876], [8.254, 7.881, 8.697], [9.543, 2.52, 10.571], [8.756, 3.938, 8.132], [3.432, 5.638, 8.58], [9.342, 2.672, 8.963], [2.163, 3.563, 13.14], [9.135, 5.432, 10.626], [6.786, 2.38, 10.747], [6.076, 9.039, 12.265], [6.477, 4.926, 10.599], [7.86, 2.966, 19.884], [1.245, 5.834, 9.783], [0.407, 1.832, 6.832], [3.043, 1.366, 8.549], [9.001, 9.326, 8.68], [4.945, 4.82, 6.45], [0.233, 7.231, 5.781], [10.459, 7.83, 10.866], [9.237, 6.753, 6.22], [2.976, 7.776, 10.379], [8.638, 3.799, 6.505], [2.546, 6.866, 9.205], [3.883, 5.871, 7.025], [1.753, 7.31, 6.307], [0.045, 6.218, 10.792], [6.792, 1.347, 11.991], [2.678, 0.871, 11.074], [9.83, 2.774, 6.004], [2.514, 5.866, 6.13], [5.71, 3.415, 8.478], [8.298, 1.596, 12.644], [1.892, 0.64, 12.473], [7.04, 8.724, 6.304], [2.819, 2.776, 19.799], [9.644, 10.307, 11.26], [8.46, 1.379, 8.485], [5.823, 3.492, 10.08], [1.333, 9.588, 12.452], [4.424, 7.41, 7.05], [8.203, 7.641, 13.59], [5.634, 8.903, 5.5], [7.605, 6.053, 11.009], [9.624, 1.363, 11.719], [9.16, 6.843, 7.843], [8.917, 5.226, 5.792], [3.045, 2.037, 10.017], [5.685, 7.652, 11.667], [3.354, 1.25, 6.981], [6.888, 8.104, 7.825], [7.754, 7.402, 10.126], [7.098, 3.296, 6.208], [4.581, 2.198, 6.469], [8.854, 0.055, 7.635], [0.516, 1.559, 12.558], [5.592, 1.626, 13.052], [1.863, 7.658, 7.927], [7.891, 6.351, 12.606], [4.724, 9.688, 12.974], [4.565, 0.587, 13.805], [8.114, 7.74, 5.557], [9.466, 1.128, 25.383], [7.129, 1.069, 19.326], [10.64, 4.359, 21.124], [6.657, 1.126, 25.433], [9.466, 4.631, 25.381], [5.865, 6.646, 18.978], [1.727, 2.877, 23.622], [4.222, 8.127, 25.384], [3.113, 8.278, 21.736], [5.38, 5.797, 16.231], [2.181, 8.015, 19.999], [10.761, 9.875, 25.01], [8.216, 4.67, 21.787], [4.239, 2.87, 21.306], [4.217, 1.133, 25.379], [5.511, 4.263, 20.856], [8.094, 1.128, 23.91], [6.007, 8.57, 21.247], [4.258, 6.376, 23.424], [5.523, 1.232, 20.685], [9.472, 8.129, 25.384], [3.109, 6.111, 19.294], [7.224, 3.767, 15.216], [4.214, 4.631, 25.385], [6.656, 4.626, 25.435], [4.252, 2.884, 23.424], [6.894, 4.805, 19.674], [5.511, 6.377, 25.01], [7.143, 8.195, 19.728], [2.845, 4.629, 23.908], [9.283, 2.882, 21.337], [9.565, 6.213, 21.348], [4.312, 6.805, 17.689], [6.977, 2.878, 23.621], [10.764, 6.378, 25.006], [8.341, 9.969, 19.713], [3.292, 9.819, 19.752], [8.306, 1.095, 21.8], [10.679, 1.433, 20.826], [9.503, 2.876, 23.427], [1.875, 4.67, 20.086], [1.955, 0.849, 19.976], [8.094, 4.628, 23.91], [4.532, 9.848, 21.338], [9.506, 9.876, 23.426], [1.407, 4.628, 25.432], [5.949, 9.766, 18.869], [9.597, 10.041, 21.288], [1.406, 1.126, 25.437], [6.663, 8.129, 25.436], [6.98, 9.877, 23.618], [5.506, 2.878, 25.008], [2.891, 4.421, 21.762], [2.417, 8.038, 17.851], [6.982, 6.379, 23.624], [5.514, 9.876, 25.008], [1.73, 9.878, 23.622], [4.256, 9.874, 23.427], [8.762, 8.168, 21.633], [9.506, 6.379, 23.424], [9.017, 1.705, 18.094], [2.849, 8.129, 23.91], [2.843, 1.128, 23.911], [3.071, 1.043, 21.77], [8.242, 6.396, 19.861], [1.733, 6.379, 23.616], [7.125, 8.819, 13.514], [10.757, 2.876, 25.01], [8.48, 5.343, 17.433], [8.098, 8.128, 23.911], [1.413, 8.126, 25.433], [0.816, 6.623, 20.461], [2.961, 0.897, 13.658], [7.833, 8.045, 17.57], [10.438, 7.598, 17.638], [6.458, 1.186, 17.44], [0.802, 9.504, 20.357], [0.596, 3.821, 18.49], [1.497, 7.21, 16.394], [5.846, 4.045, 16.266], [2.1, 4.4, 11.674], [4.531, 3.133, 15.7], [1.212, 1.052, 18.062], [8.278, 6.979, 15.051], [10.611, 6.158, 15.711], [6.066, 3.851, 18.068], [1.898, 3.18, 10.295], [5.153, -0.114, 17.15], [4.86, 8.563, 16.91], [9.528, 4.231, 14.245], [10.555, 2.623, 15.888], [1.812, 8.284, 15.092], [3.755, 0.631, 17.669], [0.681, 5.593, 12.207], [10.566, 2.341, 17.607], [3.311, 7.544, 12.823], [5.047, 0.295, 15.293], [2.79, 5.987, 16.36], [8.927, 6.894, 16.846], [3.574, 5.24, 11.623]]}, "run_times": ["melt and quench of 2 cells with the learned potential PET-MAD, 64 runs (172 atoms): 2,215 to 5,011 s each on 4 vCPUs (AMD EPYC, Intel Xeon).", "r²SCAN relaxation, 128 runs (172 atoms): 112 to 2,247 s each on 16 vCPUs (AMD EPYC, Intel Xeon).", "HSE06 single point, 4 runs (172 atoms): 556 to 752 s each on 16 vCPUs (AMD EPYC, Intel Xeon)."]}